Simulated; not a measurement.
{"formula": "SrVO2(SeO3)F", "space_group": "Pbca", "property": "spin–orbit splittings at the band edges", "method": {"name": "r²SCAN with spin–orbit coupling", "program": "dft", "known_error": "In our tests on 11 semiconductors with no atom heavier than tellurium, r²SCAN's split-off energies were typically 5% under the measured ones (in Carrier and Wei, arXiv:cond-mat/0403409), while its gaps are usually too narrow, and its spin splittings have had only one test against measurement (Sakano et al., arXiv:1205.3005)."}, "notes": ["The bands, and so the gap, were made self-consistent with spin–orbit coupling, with no atom moved.", "The crystal has an inversion, which with time reversal keeps every level twofold, so no band's spins are split.", "Coordinates of k are in the reciprocal axes of the conventional cell.", "The remaining notes are on the crystal's structure and ground state.", "In our tests on thirteen oxides of pentavalent V, the gap in r²SCAN was from 13% narrower than the measured one to 30% wider, and more often wider."], "values": {"r²SCAN_gap_without_the_coupling_eV": 3.29, "r²SCAN_gap_with_the_coupling_eV": 3.29, "valence_top_at": "Γ", "conduction_bottom_at": "zone-boundary point k = (0, 0, 0.5)", "valence_spin_splitting_meV": 0, "valence_spin_splitting_coefficient_α_eV_Å": 0, "conduction_spin_splitting_meV": 0, "conduction_spin_splitting_coefficient_α_eV_Å": 0}, "structure": {"cell": {"a": 8.033, "b": 12.888, "c": 9.806}, "sites": [["Sr", "8c", 0.136, 0.1792, 0.2341], ["V", "8c", 0.0862, 0.5962, 0.9511], ["Se", "8c", 0.1707, 0.5915, 0.5542], ["O", "8c", 0.0484, 0.0158, 0.373], ["O", "8c", 0.1284, 0.6122, 0.391], ["O", "8c", 0.1363, 0.1545, 0.5692], ["O", "8c", 0.1859, 0.6684, 0.8428], ["O", "8c", 0.2288, 0.0387, 0.0575], ["F", "8c", 0.0982, 0.7011, 0.1061]], "relaxed_in": "r²SCAN", "starting_structure": "a measured one from the Crystallography Open Database"}, "ground_state": {"method": "r²SCAN", "program": "dft", "energy_above_hull_meV_per_atom": 0, "magnetic_order": "none"}, "notes_on_the_results": {"notes": ["Without the coupling, neither edge is a threefold level that lies clear of the other bands, so no split-off energy is given."]}, "run_times": {"this_property": ["r²SCAN+SOC single point with band energies (72 atoms, 12 k-points, with a search for the band edges over many further k-points): 87 s on 16 vCPUs (AMD EPYC)."]}}